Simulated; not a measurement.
{"formula": "GdY2Cu3In3", "space_group": "Amm2", "property": "relaxed structure and formation energy", "method": {"name": "r²SCAN", "program": "dft", "known_error": "On alloys and other crystals with few anions or none in our tests, it missed measured formation enthalpies by 0.05 eV per atom and volumes by 1.5% on average. Its competing phases and elements may have used any of our builds. Put on one zero, their energies agreed within 0.13 meV per atom in nine of ten, but about one magnetic run in fifty ended in another state."}, "notes": ["A learned potential took the relaxation's first steps, and DFT finished it. No distortion of lower symmetry was looked for, except any that an order of spins or orbitals brings, so the crystal may be unstable against one.", "The hull is built from a list of measured and predicted phases of these elements, in the same method. Most of those were relaxed by a learned potential and then loosely by DFT, which in a few left the potential's cell as it was.", "In our tests the cohesive energies of 22 transition metals missed by 0.4 eV per atom on average, and a compound carries its elements' errors in proportion.", "The states at the Fermi level are averaged over about 0.1 eV.", "A label such as Cu1 counts that element's sites, in the structure's order.", "Our list of phases has no other structure of this formula, so none was compared.", "r²SCAN can choose the wrong magnetic order in a metal."], "values": {"formation_energy_eV_per_atom": -0.485, "energy_above_hull_meV_per_atom": 0, "cohesive_energy_eV_per_atom": 3.94, "band_gap_eV": 0.0, "states_at_fermi_level_per_eV_per_atom": 0.4, "unenhanced_sommerfeld_coefficient_mJ_per_K2_per_mol_of_atoms": 0.94, "density_g_per_cm3": 7.62, "volume_Å3_per_atom": 21.06, "magnetic_order": "antiferromagnetic", "kind_of_order_is_decided_in_this_method": true, "net_moment_μB_per_formula_unit": 0.0, "dimensions_of_bonding": 3, "is_polar": true, "nearest_neighbours_Å": {"Cu–In": 2.72, "Y–Cu": 2.98, "Gd–Cu": 2.99}, "neighbours": {"Gd": "5 Cu (4 at 2.99 and 1 at 3.08 Å) and 6 In (2 at 3.19 and 4 at 3.33 Å)", "Y": "5 Cu (2 at 2.98, 2 at 2.99 and 1 at 3.06 Å) and 6 In (2 at 3.18 and 4 at 3.32 Å)", "Cu1": "6 In (2 at 2.72 and 4 at 2.73 Å), 2 Y at 3.06 Å and 1 Gd at 3.08 Å", "Cu2": "3 In (1 at 2.82, 1 at 2.84 and 1 at 2.85 Å), 4 Y (2 at 2.98 and 2 at 2.99 Å) and 2 Gd at 2.99 Å", "In1": "4 Cu (2 at 2.72 and 2 at 2.85 Å), 2 Gd at 3.19 Å, 2 In at 3.27 Å and 4 Y at 3.32 Å", "In2": "4 Cu (2 at 2.73, 1 at 2.82 and 1 at 2.84 Å), 4 Y (2 at 3.18 and 2 at 3.32 Å), 2 In at 3.27 and 3.28 Å and 2 Gd at 3.33 Å"}, "shortest_distances_of_other_pairs_Å": {"Gd–Y": 3.91, "Y–Y": 3.91, "Gd–Gd": 3.92, "Cu–Cu": 3.92}, "lowest_mixture_of_other_formulas": [{"formula": "YCuIn", "space_group": "P-62m", "share_of_atoms": 0.667, "formation_energy_eV_per_atom": -0.5, "structure_is_from": "the Materials Project"}, {"formula": "GdCuIn", "space_group": "P-62m", "share_of_atoms": 0.333, "formation_energy_eV_per_atom": -0.454, "structure_is_by_analogy": true}], "energy_above_that_mixture_meV_per_atom": 0}, "structure": {"cell": {"a": 3.923, "b": 12.924, "c": 7.477}, "sites": [["Gd", "2a", 0, 0, 0], ["Y", "4d", 0, 0.2053, 0.3836], ["Cu", "2a", 0, 0, 0.588], ["Cu", "4e", 0.5, 0.1674, 0.0884], ["In", "2b", 0.5, 0, 0.3358], ["In", "4e", 0.5, 0.127, 0.7146]], "relaxed_in": "r²SCAN", "before_relaxation": {"source": "a calculated one from the Open Quantum Materials Database", "space_group": "Amm2", "cell": {"a": 3.887, "b": 13.051, "c": 7.541}, "sites": [["Gd", "2a", 0, 0, 0], ["Y", "4d", 0, 0.2046, 0.3859], ["Cu", "2a", 0, 0, 0.5899], ["Cu", "4e", 0.5, 0.167, 0.0899], ["In", "2b", 0.5, 0, 0.335], ["In", "4e", 0.5, 0.1281, 0.7174]]}}, "notes_on_the_results": {"notes": ["The formation energy is relative to ferromagnetic hcp Gd, hcp Y (ferromagnetic in r²SCAN, unlike the real metal; the moments lower that metal by about 40 meV per Y atom), fcc Cu and tetragonal In."]}, "run_times": {"relaxation_and_ground_state": ["The learned potential PET-OMat, first guess at the structure, which DFT may not use (9 atoms): 11 s on 4 vCPUs (AMD EPYC).", "r²SCAN single point, 4 runs (9 atoms, spin-polarised): from 13 s (54 k-points) to 20 s (240 k-points, light settings) on 4 vCPUs (AMD EPYC), summing to 72 s.", "r²SCAN single point, 9 runs (spin-polarised): from 12 s (9 atoms, 360 k-points, light settings) to 49 s (18 atoms, 128 k-points, light settings) on 16 vCPUs, summing to 3.7 min.", "r²SCAN relaxation, 4 runs (spin-polarised): from 21 s (9 atoms, 224 k-points, 4 steps) to 97 s (18 atoms, 256 k-points, 4 steps) on 16 vCPUs, summing to 3.3 min.", "r²SCAN single point with band energies (18 atoms, 256 k-points, bands at 102 k-points, spin-polarised): 2.5 min on 16 vCPUs (Intel Xeon).", "Together these used 2.6 vCPU-hours."]}}